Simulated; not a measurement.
{"formula": "HoNi5Ge3", "space_group": "Pnma", "property": "orbital make-up of the electronic states", "method": {"name": "r²SCAN, with Löwdin's projections of the states", "program": "our DFT code", "known_error": "In our tests on 61 crystals, our DFT code and VASP agreed within 0.05 eV on a centre and 1 point on a share nine times in ten, but another choice of orbitals often changes a share by 10 to 60% of itself, and typically moves a centre by 0.1 eV, or by 0.3 for an early metal's d and 0.7 for a metal's p."}, "notes": ["Our DFT code projects the states on free atoms' orbitals, made orthogonal by Löwdin's method, and our own script averages over energy, so counts and shares are approximate.", "A shell's centre is the mean energy of the middle 80% of its filled states, over all its element's atoms, and its marks are the means around their 10% and 90% points. Its count includes its share of the bonds, so a formally empty shell has one too.", "Energies are from the Fermi level, and states are counted down to −12 eV, or −17 for Ho 5d, Ge 4s and Ge 4p. A shell may have gaps between its marks, so its centre is a mean and needn't be a level. Weight in a distant band can pull a mark far out, and the centre too.", "Densities of states are of both spins, and are converged to about 5%, except beside narrow peaks and in dips. Those at the Fermi level are averaged over about 0.1 eV, so beside a steep edge they take in its tail.", "The rest of the states lies in shells that aren't named, such as most elements' outer s, or in no orbital, as between the atoms. Most metals' empty p shells aren't projected on, so their neighbours' counts and shares take in part of that weight.", "The d shell of Ho is wide enough to take in part of the neighbours' states, so its weight in the filled states and at the Fermi level can be too high.", "The remaining notes are on the crystal's structure and ground state.", "Ho is calculated as trivalent, with its 4f electrons held in the core, so their moment and levels are left out. Its PAW file is pslibrary's, regenerated with an added f projector that was set by agreement with VASP."], "values": {"filled_shells": {"Ho 5d": {"electrons_per_atom": 2.3, "centre_eV": -3.18, "lower_mark_eV": -8.6, "upper_mark_eV": -0.5}, "Ni 3d": {"electrons_per_atom": 8.9, "centre_eV": -2.14, "lower_mark_eV": -3.8, "upper_mark_eV": -0.9}, "Ge 4s": {"electrons_per_atom": 1.4, "centre_eV": -9.66, "lower_mark_eV": -11.3, "upper_mark_eV": -5.1}, "Ge 4p": {"electrons_per_atom": 3.1, "centre_eV": -4.06, "lower_mark_eV": -6.3, "upper_mark_eV": -1.3}}, "states_at_the_fermi_level_per_eV_per_atom": 0.45, "mean_states_per_eV_per_atom_in_ranges_from_the_fermi_level": {"−1.5 to 0 eV": 1.04, "−0.3 to 0 eV": 0.52, "0 to 0.3 eV": 0.51, "0 to 1.5 eV": 0.4}, "shares_at_the_fermi_level_percent": {"Ni 3d": 58, "Ge 4p": 22, "Ho 5d": 13, "Ge 4s": 2, "the rest": 6}, "states_at_the_fermi_level_per_eV_per_atom_of_its_element": {"Ho 5d": 0.51, "Ni 3d": 0.47, "Ge 4s": 0.021, "Ge 4p": 0.3}}, "structure": {"cell": {"a": 18.894, "b": 3.82, "c": 6.775}, "sites": [["Ho", "4c", 0.1452, 0.25, 0.1213], ["Ni", "4c", 0.0132, 0.25, 0.3827], ["Ni", "4c", 0.1123, 0.25, 0.6431], ["Ni", "4c", 0.2923, 0.25, 0.9271], ["Ni", "4c", 0.3001, 0.25, 0.3125], ["Ni", "4c", 0.4956, 0.25, 0.6338], ["Ge", "4c", 0.2367, 0.25, 0.6186], ["Ge", "4c", 0.4136, 0.25, 0.9083], ["Ge", "4c", 0.4245, 0.25, 0.3519]], "relaxed_in": "r²SCAN", "starting_structure": "a calculated one from the Materials Project"}, "ground_state": {"method": "r²SCAN", "program": "our DFT code", "energy_above_hull_meV_per_atom": 0, "magnetic_order_without_4f_moments": "none"}, "notes_on_the_results": {"notes": ["Within 1.5 eV of the Fermi level the density of states, per eV and atom and averaged over about 0.1 eV, is highest (2.93) at the lower end of that range. Within 1.5 eV of the Fermi level it is lowest (0.23) at +1.45 eV."]}, "run_times": {"this_property": ["Our DFT code, r²SCAN single point with density of states (36 atoms, 162 k-points, 680-point k-mesh for the density of states): 9.2 min on 16 vCPUs (Intel Xeon)."]}}